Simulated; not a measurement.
{"formula": "LaFeSi2", "space_group": "Cmcm", "property": "core-level shift in X-ray photoemission", "of": {"line": "Si 2p", "reference": "silicon, in space group 227"}, "method": {"name": "r²SCAN without spin–orbit coupling, with a core electron lifted to the Fermi level on one atom in a supercell of 64 atoms, and the valence electrons relaxed (ΔSCF). Our own script subtracts the reference crystal's result", "program": "VASP 6.6.1, with our DFT code and pydefect 0.10.1 for a charged supercell's images", "known_error": "Our only tests on magnets were ten lines of Fe, Co, Ni, NiO, Co₃Sn₂S₂, CuBi₂O₄ and VN (to which r²SCAN gives moments), of which divalent Cu's lay 1.5 eV below the measured one, and the others from 0.7 below to 0.4 above, while in ionic oxides without moments most lines were about 1 eV too high."}, "notes": ["The spins were started in the crystal's antiferromagnetic order. The reference, silicon, is calculated with no moments allowed, so any shift includes what the moments themselves do.", "The reference is counted from its valence band's top, so the shift is higher than it would be from its Fermi level, by up to its gap. The reference's hole is corrected for its periodic images, and that is subtracted with it.", "The sites of Si are numbered as the structure lists them, and a value without a site is the mean over its atoms.", "A positive shift is a higher binding energy than the reference's. The initial-state part is from the level's depth in the ground state, and the screening part is positive where the hole is screened less well than in the reference. Satellites, vibrations and surfaces are left out.", "The level's depth is from the crystal's own cell, and the screening part from two runs of the supercell with the same settings, with the hole and without. There the hole's atom is a species of its own, and the others may have softer PAW files.", "The reference was calculated at its measured structure.", "The remaining notes are on the crystal's structure and ground state.", "r²SCAN puts the magnetic metals Cr, Fe and Co too low in energy beside many of their compounds, so one that has been made can seem unstable, most of all where that element is among its competing phases.", "r²SCAN can give a metal moments that are too large, or that the real one lacks, and can choose the wrong order."], "caution": "The crystal's structure or ground state is in some doubt; see the notes after the results.", "values": {"binding_energy_from_the_fermi_level_eV": 98.57, "binding_energy_shift_eV": -0.22, "initial_state_part_eV": 0.18, "screening_part_eV": -0.39, "binding_energy_from_the_fermi_level_by_site_eV": {"Si1": 98.4, "Si2": 98.75}, "binding_energy_shift_by_site_eV": {"Si1": -0.39, "Si2": -0.04}, "initial_state_part_by_site_eV": {"Si1": -0.09, "Si2": 0.45}, "screening_part_by_site_eV": {"Si1": -0.3, "Si2": -0.49}, "counted_from": "the Fermi level", "reference_counted_from": "the valence band's top"}, "structure": {"cell": {"a": 4.224, "b": 17.22, "c": 4.091}, "sites": [["La", "4c", 0, 0.1051, 0.25], ["Fe", "4c", 0, 0.7498, 0.25], ["Si", "4c", 0, 0.3158, 0.25], ["Si", "4c", 0, 0.4632, 0.25]], "relaxed_in": "r²SCAN", "starting_structure": "a calculated one from the Materials Project"}, "ground_state": {"method": "r²SCAN", "program": "our DFT code", "energy_above_hull_meV_per_atom": 3, "magnetic_order": "antiferromagnetic"}, "notes_on_the_results": {"notes": ["The remaining notes are on the crystal's structure and ground state.", "In its magnetic order, a distortion strains the crystal by up to 0.8%, which is averaged out in the structure that is given."]}, "run_times": {"this_property": ["Our DFT code, r²SCAN DFPT permittivity and Born charges with their ground state (2 atoms, 9×9×9 k-mesh, further k-points of its own for the field's response): 3 s on 4 vCPUs (AMD EPYC).", "pydefect, image-charge correction: 2 s on 4 vCPUs (AMD EPYC).", "Its runs, timed or not, include those on its reference."]}}